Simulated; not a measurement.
{"formula": "LaPd2In", "space_group": "P6_3/mmc", "property": "surface energy and work function", "of": {"face": "(0 0 0 1)", "termination": "half a plane of La, with Pd at 1.63 Å beneath it as cut"}, "method": {"name": "r²SCAN on a slab", "program": "dft", "known_error": "In our r²SCAN tests, work functions were 0.2 eV too low on average and up to 0.7 (37 faces of 16 crystals), and five elements' mean surface energies within 21% of measurement; compounds' are untested."}, "notes": ["The surface stress is rough: in our test on one face of a metal, it went from 0.8 to 1.9 N/m with the mesh and the thickness.", "The cut leaves half of one plane on each side, and a face that ends in a whole plane can have very different values.", "The cut breaks 21.3 La–Pd (3.07 to 3.15 Å), 15.9 La–In (3.57 Å) and 5.3 Pd–Pd (3.27 Å) bonds per nm², for the two new faces together.", "The slab is bare and stoichiometric. A learned potential (PET-OMat) chose its cut and starting positions, from which r²SCAN relaxed it. A reconstruction may have been missed, and no other thickness was tried."], "values": {"surface_energy_J_per_m2": 1.18, "work_function_eV": 2.04, "tensile_surface_stress_averaged_over_directions_N_per_m": 0.5, "outer_atoms_move_out_from_slab_middle_A": {"La": -0.33}}, "structure": {"cell": {"a": 4.661, "c": 9.4}, "sites": [["La", "2c", "1/3", "2/3", 0.25], ["Pd", "4f", "1/3", "2/3", 0.5762], ["In", "2a", 0, 0, 0]], "relaxed_in": "r²SCAN", "starting_structure": "a measured one from the Crystallography Open Database", "slab": {"atoms": 32, "thickness_A": 18.8, "surface_cell": {"a": 4.66, "b": 8.07, "gamma": 90.0}}}, "ground_state": {"method": "r²SCAN", "program": "dft", "energy_above_hull_meV_per_atom": 0, "magnetic_order": "none"}, "notes_on_the_results": {"notes": ["Another cut of this face gives 1.09 J/m², as the mean of its two sides.", "Another cut of this face gives 1.13 J/m², as the mean of its two sides."]}, "run_times": {"this_property": ["The learned potential PET-OMat, first guess at the structure, which DFT may not use (8 atoms): 9 s on 4 vCPUs (AMD EPYC).", "The learned potential PET-OMat, screening and relaxations of candidate slabs, 4 runs (at most 112 atoms): from 29 s (1 face) to 2.9 min (13 faces) on 16 vCPUs, summing to 5.0 min.", "r²SCAN relaxation in a fixed cell, 6 runs (cell with vacuum): from 14 s (16 atoms, 64 k-points, 4 steps) to 81 s (48 atoms, 16 k-points, 5 steps) on 16 vCPUs (AMD EPYC), summing to 5.7 min.", "r²SCAN single point, 8 runs: from 18 s (16 atoms, 144 k-points, cell with vacuum) to 1.7 min (48 atoms, 36 k-points, cell with vacuum) on 16 vCPUs (AMD EPYC), summing to 7.3 min.", "r²SCAN single point, 3 runs (8 atoms): from 17 s (1,008 k-points) to 2.1 min (1,320 k-points) on 4 vCPUs (AMD EPYC), summing to 3.6 min.", "Together these used 5.0 vCPU-hours.", "These runs were for 6 cuts of its faces together."]}}